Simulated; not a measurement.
{"formula": "LaRu2Si2", "space_group": "I4/mmm", "property": "surface energy and work function", "of": {"face": "(0 0 1)", "termination": "half a plane of La, with Si at 1.42 Å beneath it as cut"}, "method": {"name": "r²SCAN on a slab", "program": "dft", "known_error": "In our r²SCAN tests, work functions were 0.2 eV too low on average and up to 0.7 (37 faces of 16 crystals), and five elements' mean surface energies within 21% of measurement; compounds' are untested."}, "notes": ["The surface stress is rough: in our test on one face of a metal, it went from 0.8 to 1.9 N/m with the mesh and the thickness.", "The cut leaves half of one plane on each side, and a face that ends in a whole plane can have very different values.", "The cut breaks 22.4 La–Ru (3.27 Å) and 22.4 La–Si (3.31 Å) bonds per nm², for the two new faces together.", "The slab is bare and stoichiometric. A learned potential (PET-OMat) chose its cut and starting positions, from which r²SCAN relaxed it. A reconstruction may have been missed, and no other thickness was tried."], "structure": {"cell": {"a": 4.228, "c": 10}, "sites": [["La", "2a", 0, 0, 0], ["Ru", "4d", 0, 0.5, 0.25], ["Si", "4e", 0, 0, 0.3583]], "relaxed_in": "r²SCAN", "starting_structure": "a calculated one from the Materials Project", "slab": {"atoms": 30, "thickness_A": 15.0, "surface_cell": {"a": 5.98, "b": 5.98, "gamma": 90.0}}}, "values": {"surface_energy_J_per_m2": 1.36, "work_function_eV": 2.0, "tensile_surface_stress_averaged_over_directions_N_per_m": 0.3, "outer_atoms_move_out_from_slab_middle_A": {"La": -0.38}}, "ground_state": {"method": "r²SCAN", "program": "dft", "energy_above_hull_meV_per_atom": 0, "magnetic_order": "none"}, "notes_on_the_results": {"notes": ["Another cut of this face gives 1.46 J/m², as the mean of its two sides."]}, "run_times": {"this_property": ["The learned potential PET-OMat, first guess at the structure, which DFT may not use (5 atoms): 12 s on 4 vCPUs (AMD EPYC).", "The learned potential PET-OMat, screening and relaxations of candidate slabs, 3 runs (at most 112 atoms): from 32 s (1 face) to 75 s (12 faces) on 16 vCPUs, summing to 2.4 min.", "r²SCAN relaxation in a fixed cell (15 atoms, 81 k-points, cell with vacuum, 5 steps): 36 s on 4 vCPUs (Intel Xeon 6975P-C).", "r²SCAN relaxation in a fixed cell, 4 runs (cell with vacuum): from 19 s (30 atoms, 49 k-points, 4 steps) to 60 s (40 atoms, 35 k-points, 6 steps) on 16 vCPUs (AMD EPYC), summing to 2.6 min.", "r²SCAN single point, 6 runs: from 13 s (5 atoms, 13×13×13 k-mesh) to 2.4 min (30 atoms, 100 k-points, cell with vacuum) on 4 vCPUs, summing to 6.0 min.", "r²SCAN single point, 4 runs: from 32 s (20 atoms, 169 k-points, cell with vacuum) to 1.9 min (40 atoms, 70 k-points, cell with vacuum) on 16 vCPUs (AMD EPYC), summing to 3.8 min.", "Together these used 2.8 vCPU-hours.", "These runs were for 5 cuts of its faces together."]}}